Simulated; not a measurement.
{"formula": "RbAu(SeO4)2", "space_group": "C2/m", "property": "Seebeck coefficient against doping and temperature", "of": {"carriers": "electrons"}, "method": {"name": "Boltzmann equation at a constant relaxation time, on HSE06's bands with spin–orbit coupling, as our own script fitted them to its levels and r²SCAN's", "program": "The DFT code and BoltzTraP2 26.3.1", "known_error": "In our only tests with gaps over 1 eV in r²SCAN, on three oxides and TiCoSb, whose gaps reach 2.2 eV, it fell short of all 14 measured coefficients, typically by a third."}, "notes": ["BoltzTraP2 interpolated the bands from 210 k-points that symmetry leaves distinct, and misses further points near the edges by about 1 meV.", "Each mass is that of one parabolic band with as many electrons and the same conductivity or Seebeck coefficient.", "While one sign of carrier conducts, the coefficient depends on how the relaxation time changes with energy, and not on its length. The second set of values has scattering in proportion to the density of states, which in doped crystals missed measurements by more, nearly always falling short, and sometimes had the wrong sign.", "The highest power factor is sought among the dopings of 10¹⁷ to 10²¹ per cm³ that give the coefficient the carriers' own sign, and leave the Fermi level within 0.5 eV of the gap.", "Doping only moves the Fermi level in the static crystal's bands, which is crude at 10²¹ per cm³. Phonon drag and polarons are left out, and whether the crystal can be so doped or so heated isn't calculated.", "The remaining notes are on the crystal's structure and ground state.", "In our tests on compounds of Rh, Ir, Pd, Pt or Au with oxygen or a halogen, the gap in r²SCAN was typically 30 to 50% narrower than HSE06's, which may itself be too wide."], "caution": "Some of these results are doubtful; see the notes after them.", "values": {"net_doping_per_cm3": [1e+18, 1e+19, 1e+20, 1e+21], "seebeck_coefficient_microvolt_per_K": {"300 K": [-710, -512, -314, -112], "600 K": [-750, -552, -352, -147], "900 K": [-769, -570, -371, -166]}, "seebeck_coefficient_with_scattering_by_density_of_states_microvolt_per_K": {"300 K": [-720, -522, -329, -148], "600 K": [-785, -587, -388, -183], "900 K": [-805, -606, -407, -201]}, "seebeck_coefficient_by_axis_microvolt_per_K": {"best conducting": {"300 K": [-714, -516, -318, -114], "600 K": [-752, -554, -354, -148], "900 K": [-770, -572, -372, -167]}, "second": {"300 K": [-635, -436, -237, -26], "600 K": [-673, -475, -275, -65], "900 K": [-695, -496, -297, -88]}, "third": {"300 K": [-621, -423, -223, -13], "600 K": [-662, -464, -264, -51], "900 K": [-683, -484, -284, -73]}}, "conductivity_over_relaxation_time_1e18_per_ohm_m_s": {"300 K": [0.015, 0.15, 1.5, 15], "600 K": [0.015, 0.15, 1.5, 14], "900 K": [0.014, 0.14, 1.4, 14]}, "conductivity_over_relaxation_time_by_axis_1e18_per_ohm_m_s": {"best conducting": {"300 K": [0.044, 0.44, 4.4, 43], "600 K": [0.043, 0.43, 4.3, 43], "900 K": [0.042, 0.42, 4.2, 42]}, "second": {"300 K": [0.0018, 0.018, 0.16, 0.82], "600 K": [0.00091, 0.0091, 0.087, 0.55], "900 K": [0.00062, 0.0062, 0.06, 0.42]}, "third": {"300 K": [0.00049, 0.0048, 0.044, 0.19], "600 K": [0.00023, 0.0023, 0.022, 0.13], "900 K": [0.00015, 0.0015, 0.014, 0.093]}}, "fermi_level_above_the_conduction_band_bottom_eV": {"300 K": [-0.15, -0.09, -0.03, 0.05], "600 K": [-0.35, -0.23, -0.11, 0.04], "900 K": [-0.55, -0.38, -0.19, 0.02]}, "conductivity_mass_in_electron_masses": {"300 K": [1.8, 1.8, 1.8, 1.9], "600 K": [1.9, 1.9, 1.9, 2.0], "900 K": [2.0, 2.0, 2.0, 2.0]}, "seebeck_mass_in_electron_masses": {"300 K": [5.4, 5.4, 5.3, 4.1], "600 K": [3.6, 3.6, 3.6, 3.0], "900 K": [2.8, 2.8, 2.8, 2.4]}, "highest_power_factor_over_relaxation_time_1e10_W_per_m_K2_s": {"300 K": 23, "600 K": 33, "900 K": 39}, "doping_at_that_power_factor_per_cm3": {"300 K": 5e+20, "600 K": 7e+20, "900 K": 8e+20}, "seebeck_coefficient_at_that_power_factor_microvolt_per_K": {"300 K": -177, "600 K": -186, "900 K": -187}, "gap_of_these_bands_eV": 3.27}, "structure": {"cell": {"a": 10.772, "b": 5.27, "c": 7.485, "beta": 116.6}, "sites": [["Rb", "2a", 0, 0, 0], ["Au", "2d", 0, 0.5, 0.5], ["Se", "4i", 0.1991, 0, 0.6552], ["O", "4i", 0.1739, 0, 0.4264], ["O", "4i", 0.3557, 0, 0.8302], ["O", "8j", 0.117, 0.2486, 0.7062]], "relaxed_in": "r²SCAN", "starting_structure": "a measured one from the Crystallography Open Database"}, "ground_state": {"method": "r²SCAN", "program": "dft", "energy_above_hull_meV_per_atom": 0, "magnetic_order": "none"}, "notes_on_the_results": {"notes": ["The bands are r²SCAN's, corrected by a fit to HSE06's own levels at 42 k-points. Near the edges the fit misses a point that is left out of it by about 3 meV, on average.", "The bands have a gap of 3.27 eV, against a gap of 1.93 eV in r²SCAN with spin–orbit coupling.", "Within 0.3 eV of their bottom, the conduction bands have minima at a point near k = (0, 0.5, 0.5) (2 valleys). Here k is in the reciprocal axes of the conventional cell. Valleys with a barrier of under 15 meV between them count as one.", "The values without an axis are for grains of all orientations side by side. In so low a symmetry the axes are the conductivity's principal ones, which are found anew at each doping and temperature. It can conduct under 5% as well along the second and along the third as it does at best, so the coefficient there is of little use."]}, "run_times": {"this_property": ["r²SCAN+SOC single point with band energies, 4 runs (12 atoms, 60 k-points): from 11 s (bands at 12 k-points) to 25 s (bands at 89 k-points) on 16 vCPUs (Intel Xeon), summing to 82 s.", "Gaussian-process model of a hybrid's correction to the bands, 3 runs: 2 s each on 4 vCPUs, summing to 6 s.", "HSE06+SOC single point with band energies, 2 runs (12 atoms, 30 k-points, light settings): 74 s (bands at 12 k-points) and 2.1 min (bands at 18 k-points) on 16 vCPUs (Intel Xeon).", "BoltzTraP2, band interpolation and Boltzmann transport (12 atoms, 9 bands, 210 irreducible k-points): 5 s on 4 vCPUs (Intel Xeon).", "BoltzTraP2, band interpolation and search for valleys (12 atoms, 9 bands, 210 irreducible k-points): 2 s on 4 vCPUs (Intel Xeon).", "Together these used 76 vCPU-minutes."]}}